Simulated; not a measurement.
{"formula": "GaRh5S8", "space_group": "F-43m", "property": "relaxed structure and formation energy", "method": {"name": "r²SCAN", "program": "dft", "known_error": "On compounds other than oxides and halides in our tests, it missed measured formation enthalpies by 0.06 eV per atom and volumes by 1.6% on average. Its competing phases and elements may have used any of our builds. Put on one zero, their energies agreed within 0.13 meV per atom in nine of ten, but about one magnetic run in fifty ended in another state."}, "notes": ["A learned potential took the relaxation's first steps, and DFT finished it. No distortion of lower symmetry was looked for, except any that an order of spins or orbitals brings, so the crystal may be unstable against one.", "The hull is built from a list of measured and predicted phases of these elements, in the same method. Most of those were relaxed by a learned potential and then loosely by DFT, which in a few left the potential's cell as it was.", "In our tests the cohesive energies of 22 transition metals missed by 0.4 eV per atom on average, and a compound carries its elements' errors in proportion.", "The states at the Fermi level are averaged over about 0.1 eV.", "A label such as Rh1 counts that element's sites, in the structure's order.", "Our list of phases has no other structure of this formula, so none was compared.", "The calculation leaves out spin–orbit coupling, which is strong on Rh, and can change or remove the moments, and with them the order and any gap.", "r²SCAN can give a metal moments that are too large, or that the real one lacks, and can choose the wrong order."], "caution": "Some of these results are doubtful; see the notes after them.", "values": {"formation_energy_eV_per_atom": -0.602, "energy_above_hull_meV_per_atom": 51, "cohesive_energy_eV_per_atom": 4.44, "band_gap_eV": 0.0, "states_at_fermi_level_per_eV_per_atom": 0.48, "unenhanced_sommerfeld_coefficient_mJ_per_K2_per_mol_of_atoms": 1.14, "density_g_per_cm3": 5.74, "volume_Å3_per_atom": 17.37, "magnetic_order": "ferromagnetic", "kind_of_order_is_decided_in_this_method": true, "net_moment_μB_per_formula_unit": 2.0, "dimensions_of_bonding": 3, "is_polar": false, "nearest_neighbours_Å": {"Rh–S": 2.32, "Ga–S": 2.33}, "neighbours": {"Ga": "4 S at 2.33 Å [GaS₄ tetrahedron]", "Rh1": "4 S at 2.32 Å [RhS₄ tetrahedron]", "Rh2": "6 S (3 at 2.35 and 3 at 2.40 Å) [RhS₆ octahedron, angles 84 to 95°]", "S1": "4 Rh (1 at 2.32 and 3 at 2.35 Å)", "S2": "1 Ga at 2.33 Å and 3 Rh at 2.40 Å"}, "shortest_distances_of_other_pairs_Å": {"Rh–Rh": 3.43}, "lowest_mixture_of_other_formulas": [{"formula": "Rh3S4", "space_group": "C2/m", "share_of_atoms": 0.667, "formation_energy_eV_per_atom": -0.619, "structure_is_from": "the Materials Project"}, {"formula": "GaRhS3", "space_group": "Pnma", "share_of_atoms": 0.318, "formation_energy_eV_per_atom": -0.72, "structure_is_by_analogy": true}, {"formula": "RhGa", "space_group": "Pm-3m", "share_of_atoms": 0.016, "formation_energy_eV_per_atom": -0.727, "structure_is_from": "the Materials Project"}], "energy_above_that_mixture_meV_per_atom": 51}, "structure": {"cell": {"a": 9.908}, "sites": [["Ga", "4a", 0, 0, 0], ["Rh", "4c", 0.25, 0.25, 0.25], ["Rh", "16e", 0.6225, 0.6225, 0.6225], ["S", "16e", 0.3854, 0.3854, 0.3854], ["S", "16e", 0.8644, 0.8644, 0.8644]], "relaxed_in": "r²SCAN", "before_relaxation": {"source": "a calculated one from the Alexandria database", "space_group": "F-43m", "cell": {"a": 9.956}, "sites": [["Ga", "4a", 0, 0, 0], ["Rh", "4c", 0.25, 0.25, 0.25], ["Rh", "16e", 0.622, 0.622, 0.622], ["S", "16e", 0.3842, 0.3842, 0.3842], ["S", "16e", 0.8637, 0.8637, 0.8637]]}}, "notes_on_the_results": {"notes": ["Through its 4 S, Ga shares corners with 12 Rh. Through its 4 S, Rh1 shares corners with 12 Rh (Rh–S–Rh 123°). Through its 6 S, Rh2 shares edges with 6 Rh, and corners with 3 Ga and 3 Rh (Rh–S–Rh 123°).", "The formation energy is relative to α-Ga, fcc Rh and orthorhombic S₈.", "A distortion to a lower symmetry strains the crystal by up to 1.2% and shifts atoms by up to 0.04 Å, which is averaged out in the structure that is given."]}, "run_times": {"relaxation_and_ground_state": ["The learned potential PET-MAD, first guess at the structure, which DFT may not use (14 atoms): 11 s on 4 vCPUs (AMD EPYC).", "r²SCAN single point, 14 runs (14 atoms): from 5 s (5×5×5 k-mesh, light settings) to 33 s (5×5×5 k-mesh, spin-polarised, light settings) on 4 vCPUs, summing to 3.2 min.", "r²SCAN single point, 8 runs (spin-polarised): from 9 s (14 atoms, 8×8×8 k-mesh) to 92 s (56 atoms, 128 k-points) on 16 vCPUs (AMD EPYC), summing to 4.3 min.", "r²SCAN relaxation, 9 runs: from 11 s (14 atoms, 6×6×6 k-mesh, 5 steps) to 2.9 min (56 atoms, 49 k-points, spin-polarised, 14 steps) on 16 vCPUs, summing to 7.0 min.", "r²SCAN relaxation (28 atoms, 96 k-points, spin-polarised, 12 steps): 32 min on 16 vCPUs (AMD EPYC).", "r²SCAN single point (28 atoms, 245 k-points, spin-polarised): 2.7 min on 16 vCPUs (AMD EPYC).", "r²SCAN single point with band energies, 3 runs (14 atoms, 7×7×7 k-mesh, spin-polarised): from 14 s (bands at 10 k-points) to 39 s (bands at 51 k-points) on 16 vCPUs (AMD EPYC), summing to 81 s.", "Together these used 13 vCPU-hours."]}}